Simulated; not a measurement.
{"formula": "BiScO3", "space_group": "C2/c", "property": "vacancy", "of": {"defect": "O vacancy", "site": ["O", "8f", 0.1474, 0.0317, 0.8344], "charge": 0}, "method": {"name": "r²SCAN supercell, relaxed in a fixed cell", "program": "dft", "known_error": "In 25 pure metals the vacancy's energy was 0.3 eV from the measured one on average and up to 1.1 eV off, and O's in twelve oxides 0.8 eV and up to 1.9; no alloy or metallic compound was checked, and of magnetic compounds only two oxides, whose O vacancies were 0.3 and 0.9 eV too high."}, "notes": ["It is in a supercell of 80 atoms that repeats every 11.5 Å.", "In the compound the chemical potential of O is at most its element's, and wherever it is lower, the vacancy costs less by as much.", "Only the neutral defect was calculated, though in a crystal with a gap a charged one may cost less.", "An element's sites are numbered in the order in which the structure lists them.", "The values leave out spin–orbit coupling.", "The remaining notes are on the crystal's structure and ground state.", "With spin–orbit coupling a gap in r²SCAN is usually too narrow, so it needn't be nearer the real one than the gap without."], "structure": {"cell": {"a": 9.889, "b": 5.834, "c": 10.063, "beta": 108.47}, "sites": [["Bi", "8f", 0.1354, 0.1826, 0.6337], ["Sc", "4c", 0.25, 0.25, 0], ["Sc", "4e", 0, 0.2479, 0.25], ["O", "8f", 0.0809, 0.182, 0.082], ["O", "8f", 0.1474, 0.0317, 0.8344], ["O", "8f", 0.1602, 0.4642, 0.3673]], "relaxed_in": "r²SCAN", "starting_structure": "a calculated one from the Materials Project"}, "values": {"formation_energy_with_its_atom_put_in_its_element_eV": 4.6, "the_same_with_no_atom_moved_eV": 5.07, "element_as": "O₂ molecules", "change_of_net_moment_muB": 0.0}, "ground_state": {"method": "r²SCAN", "program": "dft", "energy_above_hull_meV_per_atom": 25, "magnetic_order": "none"}, "notes_on_the_results": {"notes": ["Of the sites that DFT relaxed, the cheapest is O2.", "Relaxing moves the nearest atoms: 2 Sc by 0.14 Å outwards on average; 1 Bi by 0.40 Å inwards.", "The crystal's gap in r²SCAN is 3.23 eV, and the vacancy leaves 2.0 electrons in it, about 1.8 eV above the valence band.", "A learned potential (PET-OMat) gave DFT its first guesses. It also pushed the atoms around this vacancy to look for other minima, and the lowest that it reached in that way led DFT to the same energy as another starting structure. From the undistorted crystal, DFT reached the same energy. Also relaxed: another O2, at the same energy (its largest move is Bi's 0.40 Å and its highest filled level lies about 1.8 eV above the valence band); O1, 0.11 eV higher (its largest move is Bi's 0.33 Å and its highest filled level lies about 1.6 eV above the valence band); another O1, 0.11 eV higher (its largest move is Bi's 0.33 Å and its highest filled level lies about 1.6 eV above the valence band); O3, 0.22 eV higher; another O3, 0.22 eV higher.", "The remaining notes are on the crystal's structure and ground state.", "The crystal's relaxation began in space group Cc with 20 atoms in the primitive cell, and ended within 0.03 Å of the higher symmetry of space group C2/c.", "Without spin–orbit coupling, a wide gap in r²SCAN of an oxide of Bi is typically within about 10% of the measured edge of absorption."]}, "run_times": {"this_property": ["The learned potential PET-OMat, relaxations of a supercell with a vacancy (79 atoms, 6 defect positions): 2.8 min on 16 vCPUs (AMD EPYC).", "r²SCAN relaxation in a fixed cell, 17 runs (9 k-points): from 61 s (79 atoms, 7 steps) to 1.8 min (79 atoms, 12 steps) on 16 vCPUs (AMD EPYC), summing to 22 min.", "r²SCAN single point, 42 runs (79 atoms): from 28 s (9 k-points) to 1.8 min (9 k-points, spin-polarised) on 16 vCPUs, summing to 41 min.", "r²SCAN single point, 2 runs (20 atoms): 16 s (36 k-points) and 23 s (64 k-points) on 4 vCPUs (AMD EPYC).", "Together these used 18 vCPU-hours.", "Its runs, timed or not, include those on the perfect crystal, but not any shared ones behind its element's energy."]}}